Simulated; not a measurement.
{"formula": "Ag2GeS3", "space_group": "Cc", "property": "electric field gradients and quadrupole couplings", "method": {"name": "r²SCAN", "program": "dft", "known_error": "In our tests on 74 crystals, 83 quadrupole couplings of various elements lay typically 10% from the measured ones, and within 25% four times in five, though small ones can be far off."}, "notes": ["The gradients are for atoms at rest. Vzz is the tensor's principal value of largest size. A coupling is the size of eQVzz/h, for the isotope's tabulated quadrupole moment Q (Stone, IAEA, INDC(NDS)-0833, 2021). A site's number counts its element's sites in the structure's order.", "The remaining notes are on the crystal's structure and ground state.", "r²SCAN puts Cu's and Ag's filled d levels too high, so such a compound's gap is typically 0.6 to 1.1 eV too narrow, and can close."], "caution": "Some of these results are doubtful; see the notes after them.", "values": {"sites": {"Ag1": {"Vzz_1e21_V_per_m2": 7.29, "asymmetry": 0.66}, "Ag2": {"Vzz_1e21_V_per_m2": 3.41, "asymmetry": 0.91}, "Ge": {"Vzz_1e21_V_per_m2": -9.25, "asymmetry": 0.64, "isotope": "73Ge", "quadrupole_coupling_size_MHz": 43.8, "highest_NQR_line_MHz": 7.06}, "S1": {"Vzz_1e21_V_per_m2": -13.4, "asymmetry": 0.66, "Vzz_axis": "at 90° to its shortest bond (to Ge)", "isotope": "33S", "quadrupole_coupling_size_MHz": 22.5, "highest_NQR_line_MHz": 12.0}, "S2": {"Vzz_1e21_V_per_m2": 14.9, "asymmetry": 0.13, "Vzz_axis": "towards a neighbouring Ge", "isotope": "33S", "quadrupole_coupling_size_MHz": 24.9, "highest_NQR_line_MHz": 12.5}, "S3": {"Vzz_1e21_V_per_m2": 14.8, "asymmetry": 0.22, "Vzz_axis": "towards a neighbouring Ge", "isotope": "33S", "quadrupole_coupling_size_MHz": 24.8, "highest_NQR_line_MHz": 12.5}}}, "structure": {"cell": {"a": 6.739, "b": 12.371, "c": 6.639, "beta": 105.44}, "sites": [["Ag", "4a", 0, 0.0971, 0], ["Ag", "4a", 0.0213, 0.2593, 0.5112], ["Ge", "4a", 0.4751, 0.0804, 0.4801], ["S", "4a", 0.1058, 0.4334, 0.3427], ["S", "4a", 0.1252, 0.2753, 0.9027], ["S", "4a", 0.1406, 0.0812, 0.3997]], "relaxed_in": "r²SCAN", "starting_structure": "a calculated one from the Open Quantum Materials Database"}, "ground_state": {"method": "r²SCAN", "program": "dft", "energy_above_hull_meV_per_atom": 7, "magnetic_order": "none"}, "notes_on_the_results": {"notes": ["By Löwdin's projections, S1's p orbital along the axis of Vzz holds 1.79 electrons, and the two across it 1.41 each on average; S2's p orbital along the axis of Vzz holds 1.31 electrons, and the two across it 1.74 each on average; S3's p orbital along the axis of Vzz holds 1.30 electrons, and the two across it 1.74 each on average. These counts move charge from anions to cations, so they compare only between sites with like neighbours, and to about 0.03 electron. In our tests such counts followed large changes of a gradient, but not always those of about 10%.", "Where the asymmetry is near 1, Vzz's sign and axis say little.", "The remaining notes are on the crystal's structure and ground state.", "Started from a learned potential's guess instead, DFT relaxes the crystal into another form, with space group Cc and 21.77 Å³ per atom, which is 7 meV per atom lower.", "The crystal lies 7 meV per atom above another structure of this formula, one from our own calculations in space group Cc too but with its atoms arranged differently."]}, "run_times": {"this_property": ["r²SCAN single point with electric field gradients (12 atoms, 160 k-points): 29 s on 4 vCPUs (AMD EPYC).", "r²SCAN single point (12 atoms, 160 k-points): 40 s on 4 vCPUs (AMD EPYC).", "Together these used 4.6 vCPU-minutes."]}}